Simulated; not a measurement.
{"formula": "KMnPO3F3", "space_group": "P2_1/c", "property": "a calculation that gave no result", "of": {"calculation": "magnetocrystalline anisotropy", "settings": {"functional": "r2SCAN", "self-consistent": false}}, "method": {"name": "magnetocrystalline anisotropy, for the crystal as relaxed in r²SCAN+U (U = 1.7 eV on Mn)", "program": "dft"}, "notes": ["The remaining notes are on the crystal's structure and ground state.", "In our tests on oxides, the gap in r²SCAN with a U missed measured ones by 0.5 eV on average, and was about as often too wide as too narrow.", "r²SCAN+U can choose the wrong magnetic order, or give one to a crystal that really has none."], "caution": "The crystal's structure or ground state is in some doubt; see the notes after the results.", "structure": {"cell": {"a": 5.415, "b": 12.513, "c": 7.751, "beta": 114.62}, "sites": [["K", "4e", 0.1523, 0.2003, 0.69], ["Mn", "2a", 0, 0, 0], ["Mn", "2d", 0.5, 0, 0.5], ["P", "4e", 0.3712, 0.6075, 0.3141], ["O", "4e", 0.1816, 0.6052, 0.4133], ["O", "4e", 0.3013, 0.5248, 0.1568], ["O", "4e", 0.333, 0.1152, 0.0542], ["F", "4e", 0.1661, 0.5562, 0.7443], ["F", "4e", 0.2931, 0.7186, 0.2071], ["F", "4e", 0.3621, 0.1356, 0.455]], "relaxed_in": "r²SCAN+U (U = 1.7 eV on Mn)", "starting_structure": "a measured one from the Crystallography Open Database"}, "ground_state": {"method": "r²SCAN+U", "program": "dft", "energy_above_hull_meV_per_atom": 0, "magnetic_order": "ferromagnetic", "kind_of_order_is_decided_in_this_method": false}, "notes_on_the_results": {"notes": ["The anisotropy is not settled, since the spins' response to spin–orbit coupling comes out unstable. An unstable response may be the method's fault, or the calculated collinear order may be no minimum.", "The remaining notes are on the crystal's structure and ground state.", "The magnetic order is undecided, since the lowest states are too close to rank with confidence."]}, "run_times": {"this_calculation": ["r²SCAN single point with force-theorem magnetic anisotropy, stopped by an error, 3 runs (36 atoms, 24 k-points, spin-polarised): 74 s to 1.9 min each on 16 vCPUs (AMD EPYC), summing to 4.6 min."]}}